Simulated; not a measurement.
{"formula": "SrRhGe2", "space_group": "Cmcm", "property": "plasma frequency and Fermi velocity", "method": {"name": "r²SCAN", "program": "The DFT code and BoltzTraP2 26.3.1", "known_error": "In our tests on 28 metals, its plasma frequencies missed the measured ones by 13% in the median and were mostly too high, most of all in the magnets Fe and FeSn, at 1.7 and 2.6 times the measured."}, "notes": ["BoltzTraP2 interpolated the bands from 216 irreducible k-points. The sums over the Fermi surface are at 300 K, without spin–orbit coupling. The plasma frequency is Drude's, unscreened. All electrons are taken to have one mean free path λ, which isn't calculated. Correlations that make electrons heavier are left out."], "values": {"plasma_frequency_eV": 4.51, "rms_fermi_velocity_1e5_m_per_s": 5.99, "resistivity_times_mean_free_path_1e-16_ohm_m2": 15.2, "lowest_plasma_frequency_eV": 3.21, "highest_plasma_frequency_eV": 5.61, "resistivity_times_mean_free_path_along_best_axis_1e-16_ohm_m2": 9.92, "resistivity_times_mean_free_path_along_worst_axis_1e-16_ohm_m2": 28.6}, "structure": {"cell": {"a": 4.534, "b": 17.499, "c": 4.26}, "sites": [["Sr", "4c", 0, 0.1056, 0.25], ["Rh", "4c", 0, 0.3181, 0.25], ["Ge", "4c", 0, 0.4578, 0.25], ["Ge", "4c", 0, 0.7524, 0.25]], "relaxed_in": "r²SCAN", "starting_structure": "a calculated one from the Alexandria database"}, "ground_state": {"method": "r²SCAN", "program": "dft", "energy_above_hull_meV_per_atom": 49, "magnetic_order": "none"}, "notes_on_the_results": {"notes": ["The plasma frequency is 5.61 eV along c, 4.40 along a and 3.21 along b, with a root mean square of 4.51. On their own k-mesh, these sums have 0.46 states per eV and atom at the Fermi level.", "The resistivity times λ is 9.92 × 10⁻¹⁶ Ω m² along c, 16.3 along a and 28.6 along b, with a harmonic mean of 15.2."]}, "run_times": {"this_property": ["r²SCAN single point with band energies (8 atoms, 270 k-points, bands at 88 k-points): 21 s on 4 vCPUs (AMD EPYC).", "r²SCAN single point with band energies, 2 runs (8 atoms, 270 k-points): 9 s (bands at 216 k-points) and 19 s (bands at 320 k-points) on 16 vCPUs.", "BoltzTraP2, band interpolation and Boltzmann transport, 2 runs (8 atoms, 6 bands): 5 s (88 irreducible k-points) and 5 s (216 irreducible k-points) on 4 vCPUs (AMD EPYC).", "Together these used 9.5 vCPU-minutes."]}}